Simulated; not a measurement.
{"formula": "Rb4Sr3UO8", "space_group": "R-3m", "property": "Bader charges", "method": {"name": "r²SCAN, with Bader's analysis of the density", "program": "our DFT code", "known_error": "In our tests on over 100 crystals, our DFT code's and VASP's mean charges of an element differed by 0.01 e in the median, and by about 0.3 e at most, in perchlorates, where our DFT code's match a calculation with all the electrons."}, "notes": ["Sites are numbered by element in the order of the structure's list, and are given only where an element's atoms differ by 0.05 e or more.", "A Bader charge is not an oxidation state: in a salt it's usually smaller, and in an alloy it also counts how the atoms share the space.", "Our own script averages the atoms' charges, and gives any maximum of the density on a bond between two like atoms of a non-metal or metalloid to those atoms.", "The values leave out spin–orbit coupling.", "The remaining notes are on the crystal's structure and ground state.", "Where empty 5f levels set the gap, that in r²SCAN can be far narrower than a hybrid functional's, and we haven't tested it against measurement."], "structure": {"cell": {"a": 7.353, "c": 19.475}, "sites": [["Rb", "3a", 0, 0, 0], ["Rb", "9e", 0.5, 0, 0], ["Sr", "9d", 0.5, 0, 0.5], ["U", "3b", 0, 0, 0.5], ["O", "6c", 0, 0, 0.23], ["O", "18h", 0.1393, 0.8607, 0.5595]], "relaxed_in": "r²SCAN", "starting_structure": "a calculated one from the Alexandria database"}, "values": {"mean_charges_e": {"Rb": 0.81, "Sr": 1.55, "U": 2.89, "O": -1.35}, "charges_of_unlike_sites_e": {"O1": -1.51, "O2": -1.29}, "mean_basin_volumes_Å3": {"Rb": 25.2, "Sr": 17.5, "U": 14.6, "O": 17.0}}, "ground_state": {"method": "r²SCAN", "program": "our DFT code", "energy_above_hull_meV_per_atom": 45, "magnetic_order": "none"}, "run_times": {"this_property": ["Our DFT code, r²SCAN single point with Bader charges (16 atoms, 5×5×5 k-mesh): 35 s on 4 vCPUs (Intel Xeon)."]}}